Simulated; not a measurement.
{"formula": "YFe2", "space_group": "Fd-3m", "property": "Bader charges", "method": {"name": "r²SCAN, with Bader's analysis of the density", "program": "our DFT code", "known_error": "In our tests on over 100 crystals, our DFT code's and VASP's mean charges of an element differed by 0.01 e in the median, and by about 0.3 e at most, in perchlorates, where our DFT code's match a calculation with all the electrons."}, "notes": ["A Bader charge is not an oxidation state: in a salt it's usually smaller, and in an alloy it also counts how the atoms share the space.", "Our own script averages the atoms' charges, and gives any maximum of the density on a bond between two like atoms of a non-metal or metalloid to those atoms.", "Electrons between the atoms, as in an electride, count as an atom's unless the density has a maximum there.", "The remaining notes are on the crystal's structure and ground state.", "r²SCAN puts the magnetic metals Cr, Fe and Co too low in energy beside many of their compounds, so one that has been made can seem unstable, most of all where that element is among its competing phases.", "r²SCAN can give a metal moments that are too large, or that the real one lacks, and can choose the wrong order."], "values": {"mean_charges_e": {"Y": 1.39, "Fe": -0.7}, "mean_basin_volumes_Å3": {"Y": 15.3, "Fe": 17.3}}, "structure": {"origin_choice": 2, "cell": {"a": 7.36}, "sites": [["Y", "8a", 0.125, 0.125, 0.125], ["Fe", "16d", 0.5, 0.5, 0.5]], "relaxed_in": "r²SCAN", "starting_structure": "a calculated one from the Materials Project"}, "ground_state": {"method": "r²SCAN", "program": "our DFT code", "energy_above_hull_meV_per_atom": 56, "magnetic_order": "ferrimagnetic"}, "run_times": {"this_property": ["Our DFT code, r²SCAN single point with Bader charges (6 atoms, 1,024 k-points, spin-polarised): 18 s on 4 vCPUs (AMD EPYC)."]}}